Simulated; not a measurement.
{"formula": "C2H8N2O3", "space_group": "Pna2_1", "property": "refractive index and optical absorption", "method": {"name": "r²SCAN+rVV10 by independent particles, moved to HSE06's gap, without excitons, local fields, phonons or spin–orbit coupling", "program": "dft", "known_error": "In our tests on three crystals of molecules or rare-gas atoms the refractive index was 6 to 9% too high, partly because their relaxed cells are denser than the measured ones."}, "notes": ["The nitrate ion also absorbs light near 4.1 eV, by an excitation within the ion, which a band gap leaves out (in water at 303 nm: Holliman et al., 2017, Sci. Rep. 7, 11105).", "The onsets rest on HSE06's gap, which is too narrow in such crystals, and leave out excitons, which lower a real edge and so take back much of that error, or reverse it. In our two tests, that gap lay 0.3 and 0.4 eV above the measured edge of absorption.", "Coordinates of k are in the reciprocal axes of the conventional cell.", "The remaining notes are on the crystal's structure and ground state.", "In a crystal of molecules, the gap in r²SCAN+rVV10 was typically 35 to 45% narrower than by G₀W₀ in our tests."], "caution": "Some of these results are doubtful; see the notes after them.", "values": {"refractive_index_at_long_wavelengths": 1.54, "electronic_permittivity": 2.37, "refractive_index_at_589_nm": 1.55, "refractive_index_at_589_nm_by_polarisation": {"along a": 1.61, "along b": 1.53, "along c": 1.52}, "birefringence_at_long_wavelengths": 0.085, "birefringence_at_589_nm": 0.091, "abbe_number": 54, "onset_of_direct_absorption_at_1_per_μm_eV": 5.7, "onset_above_band_gap_eV": 0.05, "onset_of_direct_absorption_at_10_per_μm_eV": 7.02, "direct_absorption_at_589_nm_per_μm": 0, "efficiency_of_an_ideal_solar_cell_0.5_μm_thick_by_direct_absorption_percent": 0.0}, "structure": {"cell": {"a": 9.846, "b": 9.481, "c": 5.444}, "sites": [["C", "4a", 0.1827, 0.0572, 0], ["C", "4a", 0.2035, 0.925, 0.3889], ["H", "4a", 0.0951, -0.0042, 0.9418], ["H", "4a", 0.1222, 0.8511, 0.3464], ["H", "4a", 0.1405, 0.5201, 0.6942], ["H", "4a", 0.151, 0.148, 0.1079], ["H", "4a", 0.163, 0.0195, 0.4747], ["H", "4a", 0.2031, 0.3774, 0.5618], ["H", "4a", 0.2209, 0.3767, 1.0078], ["H", "4a", 0.2411, 0.0919, 0.8416], ["O", "4a", 0.0187, 0.3994, 0.2869], ["O", "4a", 0.0493, 0.235, 0.5598], ["O", "4a", 0.1523, 0.7265, 0.9104], ["N", "4a", 0.0285, 0.6982, 0.9201], ["N", "4a", 0.2303, 0.4671, 0.6558]], "relaxed_in": "r²SCAN+rVV10", "starting_structure": "a measured one from the Crystallography Open Database"}, "ground_state": {"method": "r²SCAN+rVV10", "program": "dft", "energy_above_hull_meV_per_atom": 397, "magnetic_order": "none"}, "notes_on_the_results": {"notes": ["Every transition is moved up by 1.52 eV, which makes the least direct gap 5.68 eV, as in HSE06. The band gap in HSE06 is 5.65 eV, and without phonons nothing is absorbed between the two.", "The transition across r²SCAN+rVV10's least direct gap, at the zone-boundary point k = (0, 0.5, 0.5), is forbidden or nearly so: its Kane energy 2|p|²/m is under 0.01 eV. The first transition at that point whose mean Kane energy is 1 eV or more lies 1.41 eV higher.", "Some polarisation reaches 1 per μm at 5.68 eV, but from 5.94 to 6.98 eV none does, and only at 7.01 eV do they all. By axis, it is first reached at 5.68 eV along a, 5.75 eV along b and 7.01 eV along c. In between, the strongest absorption falls back to 0.00 per μm, at 6.10 eV.", "Up to 13 eV, the mean ε₂, smoothed by 0.1 eV, has peaks of 8.4 at 7.2 eV and 0.68 at 10.2 eV.", "A weaker band lies below the main absorption, and the onset at 1 per μm may be either's.", "The remaining notes are on the crystal's structure and ground state.", "Its volume ends 9% smaller than in the measured structure from which it began. The calculation leaves out thermal and zero-point expansion."]}, "run_times": {"this_property": ["HSE06 single point with band energies (60 atoms, 12 k-points, bands at 5 k-points): 68 s on 16 vCPUs (Intel Xeon).", "r²SCAN+rVV10 single point with independent-particle optics (60 atoms, 45 k-points, 220 bands, k·p interpolation between the k-points): 72 s on 16 vCPUs (Intel Xeon).", "r²SCAN+rVV10 single point with independent-particle optics (60 atoms, 45 k-points, 1 k-point for the optics, 86 empty bands): 20 s on 16 vCPUs (AMD EPYC).", "Together these used 43 vCPU-minutes."]}}